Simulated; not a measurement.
{"formula": "ScHfTa2C4", "space_group": "P2/m", "property": "Bader charges", "method": {"name": "r²SCAN, with Bader's analysis of the density", "program": "our DFT code", "known_error": "In our tests on over 100 crystals, our DFT code's and VASP's mean charges of an element differed by 0.01 e in the median, and by about 0.3 e at most, in perchlorates, where our DFT code's match a calculation with all the electrons."}, "notes": ["A Bader charge is not an oxidation state: in a salt it's usually smaller, and in an alloy it also counts how the atoms share the space.", "Our own script averages the atoms' charges, and gives any maximum of the density on a bond between two like atoms of a non-metal or metalloid to those atoms.", "Electrons between the atoms, as in an electride, count as an atom's unless the density has a maximum there.", "The values leave out spin–orbit coupling."], "structure": {"cell": {"a": 5.54, "b": 3.201, "c": 5.585, "beta": 109.22}, "sites": [["Sc", "1a", 0, 0, 0], ["Hf", "1e", 0.5, 0.5, 0], ["Ta", "1f", 0, 0.5, 0.5], ["Ta", "1g", 0.5, 0, 0.5], ["C", "2m", 0.2475, 0, 0.739], ["C", "2n", 0.2561, 0.5, 0.2637]], "relaxed_in": "r²SCAN", "starting_structure": "a calculated one from the Alexandria database"}, "values": {"mean_charges_e": {"Sc": 1.72, "Hf": 2.04, "Ta": 2.09, "C": -1.98}, "mean_basin_volumes_Å3": {"Sc": 8.8, "Hf": 11.0, "Ta": 10.8, "C": 13.0}}, "ground_state": {"method": "r²SCAN", "program": "our DFT code", "energy_above_hull_meV_per_atom": 0, "magnetic_order": "none"}, "run_times": {"this_property": ["Our DFT code, r²SCAN single point with Bader charges (8 atoms, 972 k-points): 13 s on 16 vCPUs (AMD EPYC)."]}}